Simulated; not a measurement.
{"formula": "Hf2ON2", "space_group": "P1", "property": "point defect", "of": {"defect": "C on N's site", "site": ["N", "1a", 0.5003, 0.2602, 0.0321]}, "method": {"name": "HSE06 supercell at one k-point, with the atoms held where r²SCAN left them after a search in PBEsol, and corrected for its size", "program": "VASP 6.6.1, with our DFT code for the band gap and the permittivities, and pydefect 0.10.1 for the correction"}, "notes": ["Charges from +3 to −1 were calculated, in a supercell of 80 atoms whose images lie 10.0 Å apart. There, at one mean-value k-point, away from Γ, VASP relaxed 20 defect structures with PBEsol, and then, with r²SCAN, the best at each charge that the defect held. A relaxation stops, often at its first step in the second functional, once it is predicted to gain under 4 meV more in the first or 8 meV in the second, and that gain is counted. One that runs out of steps may have up to 50 meV left. The size correction (after Kumagai and Oba) uses a static permittivity of 24 to 26 by axis. Of three sites it is on the one that is lowest at a charge of −1, by 0.08 and 0.10 eV in PBEsol. Its other charges were started only there, and on another site its levels may differ. Of the 16 sites that N has, only three were calculated.", "VASP then ran HSE06 on six of the defect's structures and on the perfect cell, with the atoms held. Those are the states that were stable in r²SCAN or might become so, and the hybrid hasn't tested any other charge. The valence-band top is the perfect cell's highest level, moved by r²SCAN's step from its k-point to the true top, and the gap of 3.2 eV is HSE06's by our DFT code. These values leave out spin–orbit coupling, which hardly changes the ground state's gap.", "The remaining notes are on the crystal's structure and ground state.", "The gap in r²SCAN is typically 20 to 30% too narrow, by our tests."], "caution": "Some of these results are doubtful; see the notes after them.", "values": {"host_band_gap_eV": 3.16, "stable_charges": [3, -1], "further_charges_may_be_stable": true, "transition_levels": [{"charges": "+3/-1", "above_valence_band_eV": 1.18, "below_conduction_band_eV": 1.98}]}, "structure": {"cell": {"a": 8.684, "b": 8.703, "c": 8.708, "alpha": 109.33, "beta": 109.51, "gamma": 109.39}, "sites": [["Hf", "1a", 0, 0, 0], ["Hf", "1a", 0.0101, 0.5, 0.5016], ["Hf", "1a", 0.036, 0.2511, 0.7815], ["Hf", "1a", 0.2265, 0.4716, 0.2614], ["Hf", "1a", 0.2621, 0.2144, 0.4668], ["Hf", "1a", 0.2725, 0.7152, 0.9689], ["Hf", "1a", 0.3003, 0.0375, 0.7523], ["Hf", "1a", 0.4831, 0.7432, 0.7117], ["Hf", "1a", 0.5101, 0.001, 0.4894], ["Hf", "1a", 0.5303, 0.5073, 0.0077], ["Hf", "1a", 0.5488, 0.2533, 0.2856], ["Hf", "1a", 0.7275, 0.9585, 0.2493], ["Hf", "1a", 0.7551, 0.7825, 0.5299], ["Hf", "1a", 0.7696, 0.2968, 0.0369], ["Hf", "1a", 0.7929, 0.5306, 0.7409], ["Hf", "1a", 0.9803, 0.7546, 0.2206], ["O", "1a", 0.0552, 0.9895, 0.766], ["O", "1a", 0.0639, 0.7807, 0.0134], ["O", "1a", 0.2375, 0.7772, 0.7392], ["O", "1a", 0.2675, 0.2704, 0.7287], ["O", "1a", 0.2849, 0.238, 0.2262], ["O", "1a", 0.2885, 0.5127, 0.0482], ["O", "1a", 0.5558, 0.0291, 0.7769], ["O", "1a", 0.7884, 0.2304, 0.2672], ["N", "1a", 0.0089, 0.4627, 0.7349], ["N", "1a", 0.024, 0.5448, 0.2754], ["N", "1a", 0.2409, 0.9575, 0.475], ["N", "1a", 0.2532, 0.4657, 0.5156], ["N", "1a", 0.4645, 0.9669, 0.2257], ["N", "1a", 0.4765, 0.727, 0.45], ["N", "1a", 0.5003, 0.2602, 0.0321], ["N", "1a", 0.5177, 0.7343, 0.9622], ["N", "1a", 0.5436, 0.2743, 0.5446], ["N", "1a", 0.7433, 0.4907, 0.9544], ["N", "1a", 0.7447, 0.7663, 0.7746], ["N", "1a", 0.7518, 0.7271, 0.2706], ["N", "1a", 0.7752, 0.5336, 0.4843], ["N", "1a", 0.7886, 0.047, 0.5361], ["N", "1a", 0.9653, 0.2254, 0.984], ["N", "1a", 0.9786, 0.0157, 0.2351]], "relaxed_in": "r²SCAN", "starting_structure": "a calculated one from the Materials Project"}, "ground_state": {"method": "r²SCAN", "program": "our DFT code", "energy_above_hull_meV_per_atom": 6, "magnetic_order": "none"}, "notes_on_the_results": {"notes": ["As the Fermi level rises through the gap, the defect's charge goes from +3 to −1. (+3/−1) lies 1.18 eV above the valence-band top and 1.98 eV below the conduction-band bottom. It takes more than one electron at once (negative U), and there the charge +2 lies 0.12 eV higher, +1 lies 0.42 eV higher and 0 lies 0.16 eV higher.", "Counting from the valence-band top, the study from r²SCAN's energies, in the same gap, has (+3/−1) at 1.09 eV.", "At a charge of −1, it has 4 Hf at 2.12 to 2.23 Å, where N had 4 Hf at 2.13 to 2.24 Å. At a charge of +3, it has 1 N at 1.33 Å and 2 Hf at 2.27 to 2.30 Å, where N had 4 Hf at 2.13 to 2.24 Å (of which 2 Hf are now 2.36 to 2.40 Å away), and lies 0.3 Å off the site, and one N atom has moved 1.2 Å towards the defect's site.", "At a charge of +3, HSE06 leaves a force of 0.7 eV/Å, net of any in the perfect cell, on an atom, so that state might gain up to some tenths of an eV by relaxing.", "No charge more positive than +3 was calculated, though it may reach one, so a level may be missing. Only the nearest neighbours are listed, so longer bonds may be left out.", "HSE06 often makes so wide a gap too narrow, by a few tenths of an eV or, in the widest, by over 2 eV, so levels may lie further from one edge or both than is given, and one just inside the true gap may be missed.", "The remaining notes are on the crystal's structure and ground state.", "The crystal lies 6 meV per atom above another structure of this formula, one from the Materials Project in space group P1 too but with its atoms arranged differently."], "on_the_method": {"known_error": "Only two deep acceptors' levels were checked, which were 0.06 and 0.13 eV deeper than measured."}}, "run_times": {"this_property": ["Our DFT code, r²SCAN single point (40 atoms, 3×3×3 k-mesh): 17 s on 16 vCPUs (AMD EPYC).", "Our DFT code, HSE06 single point with band energies (40 atoms, 3×3×3 k-mesh, bands at 3 k-points): 11 min on 32 vCPUs (Intel Xeon).", "Our DFT code, r²SCAN single point with band energies (40 atoms, 48 k-points, bands at 4 k-points): 1.7 min on 16 vCPUs (Intel Xeon).", "Our DFT code, r²SCAN DFPT Γ-point phonons, permittivity and Born charges with their ground state (40 atoms, 3×3×3 k-mesh, further k-points of its own for the field's response): 9.5 min on 16 vCPUs (AMD EPYC).", "pydefect, finite-size charge corrections, 31 runs: 2 to 5 s each on 4 vCPUs, summing to 84 s.", "Its runs, timed or not, include those on the perfect crystal, and the semilocal search for the defect's structures."]}}